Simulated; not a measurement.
{"material": "perovskite KNbO₃, as a (001) film at −2% biaxial strain", "wanted": "its permittivity, soft modes and gap, as a capacitor's dielectric", "series": ["perovskite KMO₃, as a (001) film at −2% biaxial strain: M changes", "perovskite KNbO₃, as a (001) film under biaxial strain: the strain changes", "perovskite KNbO₃, as a (hkl) film at −2% biaxial strain: the film's plane changes"], "method": "Plane-wave PAW DFT in VASP 6.6.1 (a patched build, r10), at 0 K and without spin, in a neutral periodic cell, K₄Nb₄O₁₂. It has a cutoff of 600 eV, mostly the GW potentials, a correction for Pulay stress, and 16 k-points, moved a quarter of a step off Γ. The learned potential PET-MAD searched for distortions from 34 shaken starts, in 2 orientations, and PBEsol relaxed its lowest minimum. Each functional relaxed the atoms and the lattice itself, and went on downhill wherever a vibration at Γ was unstable, alone or with a strain, whose stiffness was taken from the learned potential. So only distortions with this cell's period were tried. The film is a bulk cell with no surfaces, which can stretch and shear out of its plane. Its strain is counted from the stress-free cell's lattice in the same functional, made cubic at its own volume, and is positive in tension. Force constants are by central differences: along all 57 directions in PBEsol, and along the soft and polar ones (14 in r²SCAN+rVV10 and 16 in the LDA) in the others, with PBEsol's between the rest. Optical permittivities and Born charges are by perturbation theory, which VASP doesn't have for meta-GGAs. So each permittivity that is labelled r²SCAN+rVV10 has that functional's structure and forces, but PBEsol's optical part and Born charges on that structure. For fields of 1 MV/cm, the atoms are relaxed at fixed strain under the field's forces on their zero-field Born charges, with the symmetry that the field leaves. Gaps are on a finer mesh through Γ. A hybrid's is for the r²SCAN+rVV10 structure, as PBEsol's gap there plus the hybrid's change from it on a coarse mesh. The dielectric-dependent hybrid is PBE0 with its share of exact exchange set to 1 over PBEsol's mean optical permittivity there.", "definitions": "Permittivities are relative and at fixed strain, for one domain with classical ions at 0 K, and have no part from moving walls, hopping defects or carriers. a, b and c are the conventional axes of the ideal perovskite structure, as this cell deforms them. Where it shears them, values along a, b and c are along the three perpendicular directions that lie nearest to them. A mean is a third of the trace. A numerical range is for every force constant being 0.1 eV/Å² stiffer or softer, and a permittivity is given as over a value where a direction that carries a dipole is too flat to resolve. The permittivity between two fields is the change in electric displacement over the change in field, each applied to the relaxed cell. An axis's soft mode is the lowest transverse vibration that gives at least a tenth of the ions' permittivity along it, or else the one that gives most. Where several give about a tenth, a slight change in the forces can change which that is. Even with no strain, a film's plane can split equal vibrations, and so their share. A negative frequency is an imaginary one. A polar distortion is one that allows a polarisation which the ions on their ideal sites wouldn't, and may be only a dopant's off-centring. Shifts are from the nearest ideal sites, less the anions' mean shift. Their polarisation has no part from the electrons, and includes that of the atoms that move around a dopant or vacancy, which isn't ferroelectricity. Space groups hold within 0.012 Å, and coordinations are Hoppe's effective ones. A cell's framework is the bonds of the cations on Nb's sites, up to 1.3 times each one's mean length. The cell counts as its phase while it keeps most of the ideal framework's bonds, gains few others, and keeps roughly its shape, so it may be tilted, distorted, or rebuilt around a dopant.", "known_errors": ["Against measurements, where the first method is judged by marks that were set beforehand. In these checks alone, a cell with any polar distortion counts as having a 1/ε of 0, since none of the measured crystals is ferroelectric.", "1/ε of titanates and KTaO₃ at room temperature, in r²SCAN+rVV10, PBEsol and the LDA: 5 values are off by a mean 46%, 61% and 32%, or with signs −43%, −61% and −12% (mark 20%). That misses. Scored again afterwards, with each polar cell's own permittivity: 5 values are off by a mean 36%, 42% and 32%, or with signs −33%, −41% and −12%.", "1/ε of rutile, titanates and BaZrO₃ under 50 K, in r²SCAN+rVV10, PBEsol and the LDA: 6 values are off by a mean 32%, 49% and 31%, or with signs −27%, −49% and −2.7% (mark 20%). That misses.", "1/ε between undoped oxides or their axes, in r²SCAN+rVV10, PBEsol and the LDA: 20 changes are off by 23%, 24% and 26% of their mean size (mark 50%); the sign is right in 20, 20 and 20 of 20 (mark 80%). That passes. Scored again afterwards, with each polar cell's own permittivity: 20 changes are off by 24%, 26% and 26% of their mean size; the sign is right in 20, 19 and 20 of 20.", "Whether a crystal, alloy or strained film is ferroelectric when cold, in r²SCAN+rVV10, PBEsol and the LDA: it's right in 17, 15 and 17 of 19 (mark 80%). That passes.", "Anatase's soft mode under strain, with no measurement on strained rutile, in r²SCAN+rVV10, PBEsol and the LDA: 3 changes are off by 113%, 121% and 62% of their mean size (mark 50%); the sign is right in 3, 3 and 3 of 3 (mark 100%). That misses.", "SrTiO₃'s permittivity between ±1 MV/cm at room temperature, from a fit that is probably extrapolated, and which of two directions in rutile a field lowers more, in r²SCAN+rVV10, PBEsol and the LDA: 1 value is off by 39%, 54% and 17%, or with signs 39%, 54% and 17% (mark 30%); the sign is right in 1, 1 and 1 of 1 (mark 100%). That misses.", "Undoped oxides' soft modes at room temperature, in r²SCAN+rVV10, PBEsol and the LDA: 11 values are off by a mean 17%, 27% and 15%, or with signs −14%, −27% and −9% (mark 15%). That misses.", "Lattice constants from rutile to RuO₂, IrO₂ and SnO₂, in r²SCAN+rVV10, PBEsol and the LDA: 6 changes are off by 10%, 17% and 16% of their mean size (mark 20%); the sign is right in 6, 6 and 6 of 6 (mark 100%). That passes.", "Undoped oxides' lattice constants at room temperature, in r²SCAN+rVV10, PBEsol and the LDA: 12 values are off by a mean 0.2%, 0.3% and 1.2%, or with signs −0.2%, −0.3% and −1.2% (mark 0.5%). That passes.", "Undoped oxides' optical permittivity, which for the first method is PBEsol's on its structure, in r²SCAN+rVV10, PBEsol and the LDA: 7 values are off by a mean 15%, 16% and 15%, or with signs 15%, 16% and 15% (mark 10%). That misses.", "Undoped oxides' gaps, mostly optical ones, in HSE06, the dielectric-dependent hybrid, r²SCAN+rVV10, PBEsol and the LDA: 18 values are off by a mean 8%, 6%, 29%, 42% and 40%, or with signs −2.6%, 3.0%, −29%, −42% and −40% (mark 10%); 11 changes are off by 38%, 20%, 38%, 48% and 43% of their mean size (mark 50%); the sign is right in 10, 11, 10, 9 and 10 of 11 (mark 80%). That passes.", "A ferroelectric cell's permittivity is that of one frozen domain. So a dopant or strain that makes it more polar can lower it here, and yet raise it at room temperature, by bringing the Curie point nearer. No such permittivity has a check against measurements.", "A finer k-mesh moved a soft mode's force constant by up to 0.1 eV/Å² in rutile, anatase and SrTiO₃, which is about 3% of a permittivity of 100, and 30% of one of 1,000. Equivalent axes can differ by as much. Four cases were repeated whole on finer meshes, which moved their gaps by under 1%.", "In the first 63 repeats in Quantum ESPRESSO, with other potentials, PBEsol's 1/ε differed by a median 3%. Soft crystals differed more: KTaO₃'s permittivity was about 330 here and 2,500 there, and BaO's 109 and 75.", "The learned potential slightly favours polar forms. Of the first 135 cells that were searched again from another seed, two ended lower, by 1 and 4 meV per formula unit. "], "doubts": ["Some of these results are doubtful; see the notes after them."], "static_permittivity_normal_to_the_film": {"r²SCAN+rVV10": 14.4, "PBEsol": 15.1, "LDA": 18.6}, "static_permittivity_along_a_b_c": {"r²SCAN+rVV10": [325, 325, 14.4], "PBEsol": [314, 314, 15.1], "LDA": [139, 139, 18.6]}, "mean_static_permittivity": {"r²SCAN+rVV10": 222, "PBEsol": 214, "LDA": 99.1}, "optical_permittivity_along_a_b_c": {"PBEsol on the r²SCAN+rVV10 structure": [5.93, 5.93, 4.73], "PBEsol": [5.93, 5.93, 4.75], "LDA": [5.96, 5.96, 4.98]}, "normal to the film": {"static_permittivity's_numerical_range": {"r²SCAN+rVV10": [14.4, 14.5], "PBEsol": [15.0, 15.2], "LDA": [18.4, 18.8]}, "permittivity_between_fields_of_±1_MV_per_cm": {"r²SCAN+rVV10": 14.4, "PBEsol": 15.1, "LDA": 18.6}, "polarisation_gained_in_each_field_uC_per_cm2": {"r²SCAN+rVV10": [1.19, 1.19], "PBEsol": [1.25, 1.25], "LDA": [1.6, 1.52]}, "energy_stored_in_each_field_J_per_cm3": {"r²SCAN+rVV10": [0.6, 0.59], "PBEsol": [0.62, 0.63], "LDA": [0.81, 0.76]}}, "soft_mode_along_a_b_c_per_cm": {"r²SCAN+rVV10": [80, 80, 192], "PBEsol": [81, 81, 179], "LDA": [117, 117, 187]}, "its_share_of_the_ions'_permittivity": {"r²SCAN+rVV10": [0.98, 0.98, 0.12], "PBEsol": [0.97, 0.97, 0.14], "LDA": [0.93, 0.93, 0.11]}, "the_cell's_lowest_and_highest_optical_vibration_per_cm": {"PBEsol": [78, 908]}, "gap_eV": {"r²SCAN+rVV10": 2.05, "PBEsol": 1.61, "LDA": 1.63, "HSE06": 2.99, "dielectric-dependent hybrid": 3.16}, "dielectric-dependent_hybrid's_share_of_exact_exchange": 0.181, "space_group": {"r²SCAN+rVV10": "P4mm, with a polar distortion", "PBEsol": "P4mm, with a polar distortion", "LDA": "P4mm, with a polar distortion"}, "a_b_c_A": {"r²SCAN+rVV10": [3.927, 3.927, 4.122], "PBEsol": [3.925, 3.925, 4.123], "LDA": [3.885, 3.885, 4.057]}, "angles_deg": {"r²SCAN+rVV10": [90.0, 90.0, 90.0], "PBEsol": [90.0, 90.0, 90.0], "LDA": [90.0, 90.0, 90.0]}, "volume_per_formula_unit_A3": {"r²SCAN+rVV10": 63.56, "PBEsol": 63.5, "LDA": 61.22}, "mean_polar_shift_of_Nb_along_a_b_c_A": {"r²SCAN+rVV10": [0.0, 0.0, -0.207], "PBEsol": [0.0, 0.0, -0.206], "LDA": [0.0, 0.0, -0.183]}, "polarisation_of_the_ions'_shifts_by_formal_charges_uC_per_cm2": {"r²SCAN+rVV10": 29.4, "PBEsol": 29.5, "LDA": 27.2}, "mean_angle_at_the_anions_that_join_octahedra_deg": {"r²SCAN+rVV10": 172.1, "PBEsol": 172.1, "LDA": 172.6}, "as_a_film": {"normal_along_a_b_c": [0.0, 0.0, 1.0], "mean_stress_in_the_plane_GPa": {"r²SCAN+rVV10": -4.4, "PBEsol": -4.3, "LDA": -6.6}, "energy_over_the_stress-free_cell_meV_per_formula_unit": {"r²SCAN+rVV10": 27.5, "PBEsol": 26.3, "LDA": 42.2}}, "what_explains_them_in_r²SCAN+rVV10": {"by_element": {"K": {"mean_bond_A": 2.811, "shortest_bond_A": 2.756, "coordination": 11.7, "largest_shift_A": 0.13, "mean_PBEsol_born_charge_along_a_b_c_e": [1.15, 1.15, 1.2]}, "Nb": {"mean_bond_A": 1.954, "shortest_bond_A": 1.845, "coordination": 5.3, "largest_shift_A": 0.21, "mean_PBEsol_born_charge_along_a_b_c_e": [8.97, 8.97, 6.38]}, "O": {"largest_shift_A": 0.01, "mean_PBEsol_born_charge_along_a_b_c_e": [-3.37, -3.37, -2.53]}}, "framework's_bonds": {"ideal": 24, "lost": 0, "new": 0}, "valence_edge": {"over_the_mean_potential_at_the_oxygen_cores_eV": 122.44, "elements'_shares": {"O": 1.0}}, "conduction_edge": {"over_the_mean_potential_at_the_oxygen_cores_eV": 124.49, "elements'_shares": {"Nb": 0.95}}}, "changes": {"from": "perovskite KNbO₃, as a (001) film at 0% biaxial strain", "1000 over the static permittivity normal to the film": {"r²SCAN+rVV10": 45.3, "PBEsol": 44.1, "LDA": 40.9, "methods_agree_on_the_sign": "yes"}, "1000 over the mean static permittivity": {"r²SCAN+rVV10": -19.2, "PBEsol": -17.2, "LDA": -2.6, "methods_agree_on_the_sign": "yes"}, "the permittivity between fields of ±1 MV/cm normal to the film": {"r²SCAN+rVV10": -30.0, "PBEsol": -33.5, "LDA": -247.4, "methods_agree_on_the_sign": "yes"}, "the gap, in eV": {"r²SCAN+rVV10": -0.56, "PBEsol": -0.54, "LDA": -0.29, "HSE06": -0.58, "dielectric-dependent hybrid": -0.57, "methods_agree_on_the_sign": "yes"}}, "r²SCAN+rVV10_structure": {"cell_A": [[3.927, 0.0, 4.122], [-3.927, 0.0, 4.122], [0.0, -7.854, 0.0]], "fractional_positions": {"K": "0.9923 0.9923 0.5000; 0.9923 0.9923 0.0000; 0.4923 0.4923 0.5000; 0.4923 0.4923 0.0000", "Nb": "0.9831 0.4831 0.7500; 0.9831 0.4831 0.2500; 0.4831 0.9831 0.7500; 0.4831 0.9831 0.2500", "O": "0.0077 0.5077 0.5000; 0.0077 0.5077 0.0000; 0.2577 0.2577 0.7500; 0.5077 0.0077 0.5000; 0.2577 0.2577 0.2500; 0.5077 0.0077 0.0000; 0.2593 0.7593 0.7500; 0.2593 0.7593 0.2500; 0.7593 0.2593 0.7500; 0.7577 0.7577 0.7500; 0.7593 0.2593 0.2500; 0.7577 0.7577 0.2500"}}, "notes_on_the_results": {"doubts": ["In r²SCAN+rVV10, PBEsol and the LDA the cell is polar, so its permittivity may be a frozen ferroelectric's, and far from that at room temperature."]}, "run_times": ["a search with the learned potential PET-MAD, 2 runs (20 atoms): 74 to 110 s each on 16 vCPUs (AMD EPYC).", "PBEsol relaxation in VASP, 8 runs (20 atoms): 113 to 534 s each on 16 vCPUs (AMD EPYC, Intel Xeon).", "PBEsol forces on displaced atoms in VASP, 3 runs (20 atoms): 677 to 1,075 s each on 16 vCPUs (AMD EPYC).", "r²SCAN+rVV10 relaxation in VASP, 3 runs (20 atoms): 698 to 1,376 s each on 16 vCPUs (AMD EPYC, Intel Xeon).", "PBEsol permittivity and Born charges by perturbation theory in VASP, 4 runs (20 atoms): 511 to 769 s each on 16 vCPUs (AMD EPYC).", "r²SCAN+rVV10 forces on displaced atoms in VASP, 4 runs (20 atoms): 807 to 1,301 s each on 16 vCPUs (AMD EPYC).", "r²SCAN+rVV10 relaxation under constant forces in VASP, 4 runs (20 atoms): 568 to 1,046 s each on 16 vCPUs (AMD EPYC).", "PBEsol relaxation under constant forces in VASP, 4 runs (20 atoms): 98 to 232 s each on 16 vCPUs (AMD EPYC, Intel Xeon).", "LDA relaxation in VASP, 4 runs (20 atoms): 313 to 500 s each on 16 vCPUs (AMD EPYC, Intel Xeon).", "LDA forces on displaced atoms in VASP, 3 runs (20 atoms): 134 to 584 s each on 16 vCPUs (AMD EPYC, Intel Xeon).", "LDA permittivity and Born charges by perturbation theory in VASP, 2 runs (20 atoms): 439 to 540 s each on 16 vCPUs (AMD EPYC).", "LDA relaxation under constant forces in VASP, 4 runs (20 atoms): 175 to 483 s each on 16 vCPUs (AMD EPYC, Intel Xeon).", "r²SCAN+rVV10 levels on a fine mesh in VASP (20 atoms): 293 s on 16 vCPUs (AMD EPYC).", "PBEsol levels on a fine mesh in VASP, 3 runs (20 atoms): 188 to 246 s each on 16 vCPUs (AMD EPYC).", "LDA levels on a fine mesh in VASP (20 atoms): 231 s on 16 vCPUs (AMD EPYC).", "HSE06 single point in VASP, 2 runs (20 atoms): 338 to 445 s each on 32 vCPUs (AMD EPYC).", "dielectric-dependent hybrid single point in VASP (20 atoms): 511 s on 32 vCPUs (AMD EPYC)."]}